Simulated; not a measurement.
{"material": "amorphous SiO₂/largely crystalline HfO₂ with an oxide layer of 50% La and 50% Th", "family": "dipole layers between amorphous silica and largely crystalline hafnia", "design": {"dopant": "Th", "codopant": "La", "share": 50}, "added_cations_1e14_per_cm2": {"La": 3.63, "Th": 3.63}, "method": "Learned potentials made this structure. NEP89 quenched the two films, and PET-MAD relaxed them, and then, with every mass set to 25 u, melted the middle of the stack at 5000 K, held it at 3200 K for 4.5 ps, cooled it to 1400 K in 9 ps and then to 100 K, and relaxed it. r²SCAN at 500 eV (PAW, Γ point, dipole correction) then relaxed it for up to 12 steps, towards 0.12 eV/Å. Atoms tagged 0 stayed where the potentials put them, and those tagged 2 moved as one body. The undoped stacks' and crystalline oxides' values were calculated beforehand in the DFT code, with the same PAW files. A threshold shift is the vacuum step of a blank, which is the same stack with a layer of HfO₂, less this stack's.", "check_against_measurements": "This method missed its check: for six elements, differences between mean shifts were 0.32 V off, where 0.25 was allowed and predicting no change gives 0.44. That supports a large change's direction, and not its size. The other quantities are unchecked. No measured shift was compared for Th.", "limits": "There is no silicon channel, gate metal or fixed charge, and the layer was put at the interface by hand. The potentials have no explicit long-range electrostatics. PET-MAD's energies favour large dipoles more than r²SCAN's do, so it probably exaggerates differences between layers. The slab's free faces can set its gap. The melt's height is fixed by an assumed volume for each oxide, which the added thickness mostly repeats.", "note": "This is one small glass. Its step scatters from glass to glass by 0.6 to 1.2 V, depending on the layer, so only the mean of many is a prediction. A state's shares are as the DFT code divides it among the atoms, and another division would give other shares.", "zero_of_the_shifts": "The blank only adds HfO₂ to HfO₂, which should shift nothing, yet its vacuum step lies 0.26 ± 0.05 V from that of the stack with no layer, for an unknown cause. So the zero of these shifts is unsure by about that much, and those from the blank were mostly more negative than the measured ones.", "threshold_shift_of_all_cells_V": {"mean": -0.472, "standard_error": 0.069, "cells": 128, "mean_from_the_stack_with_no_layer": -0.207}, "r2SCAN": {"vacuum_step_hafnia_less_silica_eV": -0.444, "slab_gap_eV": 4.258, "highest_filled_state_shares": {"O": 0.95, "Si": 0.0, "Hf": 0.04, "La": 0.0, "Th": 0.0}, "lowest_empty_state_shares": {"O": 0.5, "Si": 0.02, "Hf": 0.24, "La": 0.16, "Th": 0.08}, "threshold_shift_V": -1.196, "largest_force_left_eV_per_angstrom": 0.108, "dopants": {"La": {"effective_coordination_number": 5.5, "oxygen_bond_angstrom": 2.438, "share_of_its_oxygens_on_Si": 0.39, "share_of_its_oxygens_on_Hf": 0.5}, "Th": {"effective_coordination_number": 5.48, "oxygen_bond_angstrom": 2.331, "share_of_its_oxygens_on_Si": 0.15, "share_of_its_oxygens_on_Hf": 0.75}}, "Si_O_Si_bridges": 42, "oxygens_on_one_Si": 12, "O_O_bonds": 0}, "HSE06_on_that_structure": {"vacuum_step_hafnia_less_silica_eV": -0.478, "slab_gap_eV": 5.367}, "structure_from_the_learned_potentials": {"cell_angstrom": [10.5, 10.5, 29.0], "elements": "O O Si O Si O Si O O O O Si O Si O O Si O O O O O O Si O O O O Si O O O Si Si Si O O Si O O Si O Si O O Si Si O O Si O Si Si O Si Si O O O O O O O O O O O Si O O Si Si O O Hf Hf O O O Hf Hf O O O O Hf Hf O Hf O Hf Hf O O O O O O O Hf Hf O O O O O O O O O Hf Hf O O O Hf Hf O O Hf O Hf O O O O Hf O Hf Hf O Hf Hf O O O O O Hf O Hf O O O La Th O O O Th O Th Th O La O O O La O O O La O O O", "tags": "0000110011101101010100000011000010000101101100111010111101000110010010101112212211121221222121112122111121111221121212222122211122211222121212211111111111111111111111", "positions_angstrom": [[2.664, 7.051, 7.302], [5.564, 3.476, 7.773], [6.219, 0.589, 6.803], [2.446, 10.055, 8.713], [3.113, 5.539, 12.907], [6.674, 9.708, 9.592], [6.163, 3.412, 6.272], [1.375, 8.033, 5.269], [8.345, 9.06, 11.382], [7.18, 7.024, 10.063], [0.053, 7.4, 11.946], [8.824, 4.387, 7.09], [3.51, 6.967, 12.249], [5.494, 2.712, 11.338], [7.292, 1.156, 7.915], [0.526, 5.237, 10.648], [5.41, 6.345, 5.779], [4.068, 7.207, 9.634], [6.736, 7.254, 5.47], [0.176, 9.829, 10.015], [0.376, 8.959, 7.52], [8.032, 5.595, 7.77], [9.531, 3.603, 8.331], [0.558, 3.048, 8.353], [3.46, 4.846, 8.351], [6.916, 9.828, 6.068], [6.616, 3.551, 12.158], [6.203, 1.612, 10.371], [0.179, 8.973, 5.922], [4.008, 6.889, 5.085], [3.392, 2.081, 8.373], [5.607, 4.732, 5.455], [1.332, 3.953, 11.15], [7.649, 8.38, 6.26], [3.836, 6.4, 8.228], [9.908, 4.815, 5.95], [5.872, 1.86, 5.806], [9.481, 10.214, 11.053], [5.21, 6.528, 7.377], [1.457, 7.677, 9.674], [0.018, 8.852, 16.359], [7.77, 8.082, 7.871], [4.065, 7.981, 11.099], [9.616, 6.919, 9.377], [9.162, 8.438, 5.623], [3.307, 0.58, 7.751], [8.149, 6.835, 8.783], [10.204, 0.378, 12.308], [2.915, 0.392, 14.138], [0.934, 4.253, 5.844], [2.752, 4.494, 11.702], [4.21, 3.451, 8.637], [7.206, 0.74, 9.496], [4.327, 5.053, 13.864], [1.138, 9.099, 8.932], [6.958, 8.532, 10.673], [0.987, 2.714, 5.223], [4.62, 3.505, 10.207], [1.383, 4.032, 7.374], [1.86, 5.415, 5.211], [4.829, 0.07, 7.499], [1.281, 2.971, 9.808], [8.645, 0.899, 10.254], [2.594, 0.757, 6.296], [7.766, 3.491, 6.291], [4.521, 1.908, 12.389], [0.278, 0.039, 5.415], [2.464, 6.873, 5.681], [5.627, 8.3, 11.543], [0.528, 1.597, 7.604], [0.304, 6.835, 10.463], [1.073, 1.298, 6.074], [7.35, 2.794, 14.83], [7.198, 6.521, 19.065], [8.573, 5.116, 19.72], [2.199, 8.558, 23.495], [0.728, 8.561, 22.101], [5.472, 8.512, 14.438], [8.699, 8.569, 21.894], [2.201, 1.556, 23.494], [3.489, 4.928, 19.794], [7.265, 0.185, 19.287], [1.583, 1.792, 18.211], [1.053, 10.31, 23.915], [9.781, 10.409, 20.238], [2.2, 5.054, 23.492], [10.117, 3.308, 22.379], [9.18, 9.703, 15.879], [7.454, 5.06, 23.478], [3.498, 6.807, 23.864], [4.863, 6.809, 22.389], [3.411, 8.738, 19.878], [3.497, 10.307, 23.869], [7.408, 3.306, 19.427], [0.77, 2.961, 12.277], [7.063, 0.129, 14.86], [8.7, 1.559, 21.897], [6.691, 6.546, 15.997], [0.732, 5.057, 22.096], [4.861, 10.308, 22.391], [2.842, 1.452, 19.805], [4.562, 8.61, 18.266], [2.139, 3.376, 20.089], [4.911, 4.886, 18.026], [3.445, 8.562, 21.908], [3.642, 2.731, 15.745], [9.707, 6.761, 20.297], [4.66, 10.248, 20.232], [6.467, 1.665, 17.105], [5.975, 8.56, 22.095], [4.864, 3.308, 22.388], [5.732, 3.083, 18.446], [9.909, 3.279, 20.205], [5.977, 1.557, 22.102], [9.992, 1.773, 14.912], [10.118, 6.809, 22.377], [0.744, 3.737, 18.491], [8.75, 6.812, 23.847], [6.307, 10.306, 23.913], [7.452, 8.56, 23.48], [8.703, 5.061, 21.894], [5.712, 6.925, 17.644], [1.053, 3.309, 23.915], [8.748, 10.311, 23.857], [3.449, 1.555, 21.908], [8.333, 7.393, 14.032], [10.194, 6.585, 13.72], [1.058, 3.659, 16.463], [7.455, 1.558, 23.484], [10.115, 10.311, 22.381], [3.497, 3.304, 23.864], [8.37, 1.314, 15.985], [8.751, 1.559, 19.668], [5.977, 5.06, 22.094], [6.308, 3.312, 23.91], [1.056, 6.806, 23.91], [4.764, 3.385, 20.24], [8.748, 3.31, 23.85], [7.292, 8.601, 15.267], [3.449, 5.055, 21.908], [5.606, 10.393, 18.129], [0.731, 1.56, 22.099], [6.309, 6.81, 23.908], [6.886, 8.8, 17.342], [2.267, 0.742, 11.953], [8.675, 8.576, 19.393], [1.412, 9.73, 16.289], [4.36, 1.561, 18.485], [2.057, 10.111, 19.741], [3.465, 8.787, 15.152], [4.214, 6.787, 20.197], [1.57, 1.546, 15.974], [5.184, 1.54, 14.713], [0.346, 7.611, 15.343], [6.83, 5.312, 13.942], [9.175, 4.893, 13.519], [3.234, 9.344, 11.305], [2.133, 5.254, 18.374], [9.044, 2.585, 12.914], [9.667, 4.918, 18.18], [9.299, 1.695, 17.753], [3.945, 7.026, 16.407], [2.893, 4.994, 16.026], [10.189, 8.372, 17.859], [4.524, 10.408, 16.271], [1.781, 5.79, 13.845]]}, "structure_after_r2SCAN": {"cell_angstrom": [10.5, 10.5, 29.0], "elements": "O O Si O Si O Si O O O O Si O Si O O Si O O O O O O Si O O O O Si O O O Si Si Si O O Si O O Si O Si O O Si Si O O Si O Si Si O Si Si O O O O O O O O O O O Si O O Si Si O O Hf Hf O O O Hf Hf O O O O Hf Hf O Hf O Hf Hf O O O O O O O Hf Hf O O O O O O O O O Hf Hf O O O Hf Hf O O Hf O Hf O O O O Hf O Hf Hf O Hf Hf O O O O O Hf O Hf O O O La Th O O O Th O Th Th O La O O O La O O O La O O O", "tags": "0000110011101101010100000011000010000101101100111010111101000110010010101112212211121221222121112122111121111221121212222122211122211222121212211111111111111111111111", "positions_angstrom": [[2.664, 7.051, 7.302], [5.564, 3.476, 7.773], [6.219, 0.589, 6.803], [2.446, 10.055, 8.713], [2.952, 5.486, 12.861], [6.644, 9.654, 9.532], [6.163, 3.412, 6.272], [1.375, 8.033, 5.269], [8.291, 9.024, 11.337], [7.135, 6.984, 10.042], [-0.112, 7.382, 11.912], [8.824, 4.387, 7.09], [3.489, 6.884, 12.222], [5.37, 2.608, 11.283], [7.292, 1.156, 7.915], [0.386, 5.224, 10.59], [5.41, 6.345, 5.779], [4.044, 7.202, 9.626], [6.736, 7.254, 5.47], [0.138, 9.867, 9.97], [0.376, 8.959, 7.52], [8.032, 5.595, 7.77], [9.531, 3.603, 8.331], [0.558, 3.048, 8.353], [3.46, 4.846, 8.351], [6.916, 9.828, 6.068], [6.526, 3.374, 12.094], [6.029, 1.506, 10.277], [0.179, 8.973, 5.922], [4.008, 6.889, 5.085], [3.392, 2.081, 8.373], [5.607, 4.732, 5.455], [1.177, 3.938, 11.149], [7.649, 8.38, 6.26], [3.836, 6.4, 8.228], [9.908, 4.815, 5.95], [5.872, 1.86, 5.806], [9.413, 10.18, 11.018], [5.21, 6.528, 7.377], [1.417, 7.678, 9.7], [-0.478, 8.61, 16.296], [7.77, 8.082, 7.871], [4.017, 7.946, 11.104], [9.598, 6.972, 9.326], [9.162, 8.438, 5.623], [3.307, 0.58, 7.751], [8.121, 6.831, 8.776], [10.141, 0.319, 12.271], [2.492, 0.306, 13.905], [0.934, 4.253, 5.844], [2.611, 4.476, 11.628], [4.21, 3.451, 8.637], [7.131, 0.697, 9.479], [4.066, 4.854, 13.836], [1.128, 9.093, 8.935], [6.902, 8.495, 10.638], [0.987, 2.714, 5.223], [4.591, 3.537, 10.2], [1.383, 4.032, 7.374], [1.86, 5.415, 5.211], [4.829, 0.07, 7.499], [1.234, 2.938, 9.817], [8.543, 0.888, 10.285], [2.594, 0.757, 6.296], [7.766, 3.491, 6.291], [4.317, 1.826, 12.257], [0.278, 0.039, 5.415], [2.464, 6.873, 5.681], [5.572, 8.312, 11.508], [0.528, 1.597, 7.604], [0.231, 6.829, 10.451], [1.073, 1.298, 6.074], [6.945, 2.651, 14.767], [6.471, 6.317, 18.865], [7.814, 4.878, 19.486], [1.332, 8.343, 23.28], [-0.138, 8.346, 21.886], [4.985, 8.411, 14.276], [7.832, 8.354, 21.679], [1.334, 1.342, 23.279], [2.658, 4.717, 19.581], [6.515, -0.031, 19.074], [0.871, 1.54, 17.97], [0.186, 10.095, 23.7], [8.976, 10.214, 20.036], [1.333, 4.84, 23.277], [9.25, 3.093, 22.164], [8.648, 9.42, 15.844], [6.587, 4.845, 23.264], [2.631, 6.592, 23.65], [3.996, 6.594, 22.174], [2.612, 8.526, 19.66], [2.63, 10.093, 23.655], [6.58, 3.101, 19.219], [0.582, 2.966, 12.259], [6.582, -0.045, 14.762], [7.833, 1.344, 21.682], [6.178, 6.398, 15.857], [-0.135, 4.842, 21.881], [3.994, 10.094, 22.177], [2.088, 1.24, 19.592], [3.883, 8.379, 18.124], [1.311, 3.15, 19.841], [4.16, 4.721, 17.806], [2.578, 8.348, 21.694], [3.164, 2.574, 15.63], [8.93, 6.521, 20.073], [3.842, 10.053, 20.031], [5.783, 1.486, 16.903], [5.108, 8.345, 21.881], [3.997, 3.093, 22.174], [4.923, 2.883, 18.209], [9.09, 3.093, 20.008], [5.11, 1.342, 21.887], [9.493, 1.472, 14.821], [9.252, 6.594, 22.163], [-0.045, 3.463, 18.202], [7.883, 6.597, 23.632], [5.44, 10.092, 23.699], [6.585, 8.345, 23.266], [7.836, 4.846, 21.679], [5.04, 6.757, 17.442], [0.186, 3.094, 23.701], [7.882, 10.097, 23.642], [2.582, 1.341, 21.693], [7.898, 7.225, 13.878], [9.762, 6.51, 13.616], [0.46, 3.408, 16.203], [6.588, 1.343, 23.27], [9.248, 10.097, 22.167], [2.63, 3.089, 23.65], [7.845, 1.151, 15.878], [7.926, 1.377, 19.505], [5.11, 4.845, 21.88], [5.441, 3.097, 23.695], [0.189, 6.591, 23.695], [3.914, 3.15, 19.996], [7.881, 3.095, 23.635], [6.771, 8.404, 15.14], [2.582, 4.84, 21.694], [4.861, 10.171, 17.934], [-0.136, 1.345, 21.885], [5.442, 6.596, 23.694], [6.219, 8.604, 17.172], [2.08, 0.722, 11.714], [8.006, 8.369, 19.16], [0.893, 9.497, 16.063], [3.61, 1.32, 18.25], [1.283, 9.919, 19.552], [2.906, 8.538, 14.776], [3.381, 6.568, 20.008], [1.132, 1.303, 15.781], [4.722, 1.334, 14.628], [-0.146, 7.324, 15.32], [6.526, 5.016, 14.01], [8.935, 4.746, 13.477], [3.127, 9.259, 11.315], [1.339, 5.035, 18.137], [8.829, 2.484, 12.861], [8.863, 4.643, 17.903], [8.649, 1.614, 17.656], [3.373, 6.879, 16.133], [2.292, 4.815, 15.892], [9.752, 8.16, 17.813], [3.877, 10.174, 16.056], [1.595, 5.87, 13.715]]}, "run_times": ["melt and quench of 2 cells with the learned potential PET-MAD, 64 runs (166 atoms): 2,621 to 6,286 s each on 4 vCPUs (AMD EPYC, Intel Xeon).", "r²SCAN relaxation, 128 runs (166 atoms): 142 to 2,035 s each on 16 vCPUs (AMD EPYC, Intel Xeon).", "HSE06 single point, 4 runs (166 atoms): 445 to 639 s each on 16 vCPUs (AMD EPYC)."]}